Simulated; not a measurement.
{"formula": "SbP3O9", "space_group": "Cc", "property": "Seebeck coefficient against doping and temperature", "of": {"carriers": "holes"}, "method": {"name": "Boltzmann equation at a constant relaxation time, on HSE06's bands with spin–orbit coupling, as our own script fitted them to its levels and r²SCAN's", "program": "The DFT code and BoltzTraP2 26.3.1", "known_error": "In our only tests with gaps over 1 eV in r²SCAN, on three oxides and TiCoSb, whose gaps reach 2.2 eV, it fell short of all 14 measured coefficients, typically by a third. Our checks add no k-points between the lines that a note describes, so a value can occasionally be off by several times what they show, above all where many bands cross near an edge, as in a supercell."}, "notes": ["Each mass is that of one parabolic band with as many holes and the same conductivity or Seebeck coefficient.", "The values without an axis are for grains of all orientations side by side. In so low a symmetry the axes are the conductivity's principal ones, which are found anew at each doping and temperature.", "While one sign of carrier conducts, the coefficient depends on how the relaxation time changes with energy, and not on its length. The second set of values has scattering in proportion to the density of states, which in doped crystals missed measurements by more, nearly always falling short, and sometimes had the wrong sign.", "The highest power factor is sought among the dopings of 10¹⁷ to 10²¹ per cm³ that give the coefficient the carriers' own sign, and leave the Fermi level within 0.5 eV of the gap.", "Doping only moves the Fermi level in the static crystal's bands, which is crude at 10²¹ per cm³. Phonon drag and polarons are left out, and whether the crystal can be so doped or so heated isn't calculated.", "The remaining notes are on the crystal's structure and ground state.", "The gap in r²SCAN is typically 20 to 30% too narrow, by our tests."], "caution": "Some of these results are doubtful; see the notes after them.", "values": {"net_doping_per_cm3": [1e+18, 1e+19, 1e+20, 1e+21], "seebeck_coefficient_microvolt_per_K": {"300 K": [741, 543, 344, 146], "600 K": [780, 581, 383, 180], "900 K": [791, 592, 393, 189]}, "seebeck_coefficient_with_scattering_by_density_of_states_microvolt_per_K": {"300 K": [718, 520, 322, 129], "600 K": [773, 575, 376, 176], "900 K": [791, 592, 393, 191]}, "seebeck_coefficient_by_axis_microvolt_per_K": {"best conducting": {"300 K": [736, 537, 338, 137], "600 K": [769, 571, 372, 168], "900 K": [781, 583, 384, 179]}, "second": {"300 K": [743, 545, 346, 151], "600 K": [790, 591, 393, 193], "900 K": [800, 602, 403, 200]}, "third": {"300 K": [752, 554, 356, 159], "600 K": [787, 589, 390, 186], "900 K": [794, 596, 397, 192]}}, "conductivity_over_relaxation_time_1e18_per_ohm_m_s": {"300 K": [0.0029, 0.029, 0.28, 2.4], "600 K": [0.0017, 0.017, 0.17, 1.6], "900 K": [0.0012, 0.012, 0.12, 1.1]}, "conductivity_over_relaxation_time_by_axis_1e18_per_ohm_m_s": {"best conducting": {"300 K": [0.0042, 0.042, 0.41, 3.5], "600 K": [0.0024, 0.024, 0.24, 2.1], "900 K": [0.0016, 0.016, 0.16, 1.4]}, "second": {"300 K": [0.0027, 0.027, 0.27, 2.3], "600 K": [0.0018, 0.018, 0.17, 1.6], "900 K": [0.0013, 0.013, 0.13, 1.2]}, "third": {"300 K": [0.0016, 0.016, 0.16, 1.4], "600 K": [0.0011, 0.011, 0.11, 0.99], "900 K": [0.0008, 0.008, 0.079, 0.72]}}, "fermi_level_below_the_valence_band_top_eV": {"300 K": [-0.17, -0.12, -0.05, 0.01], "600 K": [-0.4, -0.28, -0.16, -0.03], "900 K": [-0.63, -0.45, -0.27, -0.08]}, "conductivity_mass_in_electron_masses": {"300 K": [9.9, 9.9, 10, 12], "600 K": [16, 16, 16, 18], "900 K": [23, 23, 23, 25]}, "seebeck_mass_in_electron_masses": {"300 K": [6.8, 6.8, 6.7, 5.8], "600 K": [4.6, 4.6, 4.5, 4.0], "900 K": [3.3, 3.3, 3.3, 2.9]}, "highest_power_factor_over_relaxation_time_1e10_W_per_m_K2_s": {"300 K": 5.6, "600 K": 5.1, "900 K": 4.0}, "doping_at_that_power_factor_per_cm3": {"300 K": 6e+20, "600 K": 8e+20, "900 K": 9e+20}, "seebeck_coefficient_at_that_power_factor_microvolt_per_K": {"300 K": 189, "600 K": 198, "900 K": 203}, "gap_of_these_bands_eV": 5.96}, "structure": {"cell": {"a": 13.938, "b": 6.595, "c": 10.267, "beta": 124.76}, "sites": [["Sb", "4a", 0, 0.2667, 0], ["P", "4a", 0.17, 0.1424, 0.8796], ["P", "4a", 0.2449, 0.4263, 0.736], ["P", "4a", 0.3437, 0.0611, 0.6758], ["O", "4a", 0.0614, 0.2432, 0.8481], ["O", "4a", 0.1601, 0.0357, 0.2872], ["O", "4a", 0.1215, 0.5066, 0.1158], ["O", "4a", 0.2504, 0.3171, 0.8776], ["O", "4a", 0.2647, 0.2514, 0.6465], ["O", "4a", 0.248, 0.1035, 0.0682], ["O", "4a", 0.3408, 0.5755, 0.8029], ["O", "4a", 0.402, 0.0038, 0.3461], ["O", "4a", 0.42, 0.1045, 0.6219]], "relaxed_in": "r²SCAN", "starting_structure": "a calculated one from the Alexandria database"}, "ground_state": {"method": "r²SCAN", "program": "dft", "energy_above_hull_meV_per_atom": 0, "magnetic_order": "none"}, "notes_on_the_results": {"notes": ["The holes are so heavy that they may hop rather than move in bands, which the calculation assumes.", "The bands are r²SCAN's, corrected by a fit to HSE06's own levels at 36 k-points. Near the edges the fit misses a point that is left out of it by about 1 meV, on average.", "The bands have a gap of 5.96 eV, against a gap of 5.10 eV in r²SCAN with spin–orbit coupling.", "Within 0.3 eV of their top, the valence bands have maxima at a point near k = (0.01, 0.38, 0) (2 valleys) and at the zone-boundary point k = (0, 0, 0.5) (one valley, 0.08 eV lower). Here k is in the reciprocal axes of the conventional cell. Valleys with a barrier of under 15 meV between them count as one. Where two bands cross, the interpolation can make the crossing look like a valley.", "The sums count the calculated bands' states within 1.2 eV of the band edges, with BoltzTraP2's limit on the Fermi function's argument (fd._FD_XMAX) set to 60. For the second set, our script finds the mean squared velocity at each energy in bins of 0.005 meV, on up to eight randomly shifted k-meshes.", "BoltzTraP2 interpolated the bands from 410 k-points that symmetry leaves distinct, and misses further points near the edges by about 1 meV. The crystal's lattice planes lie up to 8.4 Å apart, so each k-point near a band edge was put on a line of 16 across the zone, at right angles to those planes. As a check, the sums were repeated with lines of half as many, and with a Fourier series that is smoother from one line to the next, each time with other random shifts. That changes the given tables of Seebeck coefficients and conductivities by 2% or less, with a coefficient's size taken as at least 86 μV/K and at most 500.", "The remaining notes are on the crystal's structure and ground state.", "The crystal's relaxation moved far from the starting structure."]}, "run_times": {"this_property": ["r²SCAN+SOC single point with band energies, 4 runs (26 atoms, 30 k-points): from 30 s (bands at 6 k-points) to 1.7 min (bands at 62 k-points) on 16 vCPUs (AMD EPYC), summing to 4.7 min.", "Gaussian-process model of a hybrid's correction to the bands, 3 runs: 1 to 2 s each on 4 vCPUs (AMD EPYC), summing to 4 s.", "HSE06+SOC single point with band energies, 3 runs (26 atoms, 12 k-points, light settings): from 2.1 min (bands at 12 k-points) to 2.2 min (bands at 9 k-points) on 32 vCPUs (AMD EPYC), summing to 6.5 min.", "r²SCAN+SOC single point with band energies, 4 runs (26 atoms, 30 k-points): from 3.8 min to 8.5 min (both of those: bands at 76 k-points) on 16 vCPUs (Intel Xeon), summing to 23 min.", "BoltzTraP2, band interpolation and Boltzmann transport, 3 runs (26 atoms, 18 bands): from 28 s (410 irreducible k-points) to 33 s (210 irreducible k-points) on 4 vCPUs (AMD EPYC), summing to 94 s.", "BoltzTraP2, band interpolation and search for valleys (26 atoms, 18 bands, 114 irreducible k-points): 4 s on 4 vCPUs (AMD EPYC).", "Together these used 11 vCPU-hours."]}}